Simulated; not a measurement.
{"fragment": "SiHCl2", "formula": "SiHCl2", "covered_by": "O*, 15 in the cell, or 12.1 a nm²", "face": "tetragonal MoSi₂(112)", "about": "Part of a network of reactions for the thermal atomic layer deposition of MoSi2 on itself. The slab was cut from the crystal at rev-vdW-DF2's lattice (a = 3.215, c = 7.867 Å), and is 8.3 Å thick, with its lowest 57% of atoms held and Si outermost. In rev-vdW-DF2 it had the lowest surface energy of 19 endings of 9 low-index faces that aren't polar, each in its smallest cell, at chemical potentials midway between those of the film's equilibria with its two neighbouring solids. In rev-vdW-DF2's tests of this slab with Cl, CO and an adatom, a finer k-mesh than the energies' moved an energy of adsorption by up to 0.02 eV (1.8%), a wider cell (where the site was the same) by 0.03 eV (2.3%), and more held layers by 0.09 eV (7.4%), where the percentages are of those energies' mean size. Its outer atoms shift off their symmetric places, in patterns that lie within 0.02 eV a cell of one another. The film is taken to be this form of the crystal, though it may grow in another, or be amorphous.", "method": "Plane-wave PAW DFT in our DFT code. rev-vdW-DF2 made the structures and vibrations, from starts that learned potentials proposed, and r²SCAN+rVV10, optB88-vdW and RPBE are single points on those structures. optB88-vdW is close kin to rev-vdW-DF2, so their agreement shows little. RPBE has no dispersion, so it binds large fragments too weakly, to the slab and to each other. A star marks what is adsorbed. Energies are electronic, with no zero-point energy unless they say so. PET-MAD ran with D3 dispersion. The slab is Mo24Si60, with its lowest 48 atoms held, in a cell of 1.24 nm² by 25 Å, with a dipole correction. Its k-mesh is 2×2 shifted for structures and 3×3 for energies, which are extrapolated from a Gaussian smearing of 0.2 eV. Each energy had a search for lower electronic states. rev-vdW-DF2's also tested for a magnet, and the other methods have spin only where it found one. In a bond or a structure the slab's atoms are marked (s) and the layer's (l), and z is from the slab's highest atom under the layer alone. Atoms count as bonded within 1.22 times the sum of their covalent radii plus 0.1 Å, and hollows of different stacking aren't told apart. Wavenumbers are with the slab held still, so by the reduced mass the stretch of a bond to one of its atoms is too low, by up to about half where that atom is much the lighter. The layer is held still too, so the stretch of a heavy atom's bond to one of its light atoms can be several times too low. The layer's copies are spectators, and whatever the equation names is added to them. Every structure has that same count, which stay whole on the slab but are arranged anew, and its energy is taken against the layer alone, as its own search arranged it, which needn't be the lowest way. What is added can squeeze the spectators into the rest of a small cell, which can cost more than on a wide face at this coverage. Only a metal atom that is added, bare or in a complex, may bond to spectators, and not if one of its ligands is their like. Any other bond to one counts as another species, and so as another step. Whether such a layer would form, or last at a process's temperature, isn't tested here.", "the_layer_alone_in_rev-vdW-DF2": {"copies_by_their_bonds": {"O to 2 Si": 9, "O to 1 Mo and 2 Si": 6}, "it_rebuilds_the_face": "It moves atoms of the slab by up to about 1.5 Å."}, "known_errors": ["Against 9 binding energies of H, O and small molecules on Ru, Rh and Ir, derived from measurements, the mean absolute error was 0.33 eV (29% of the mean size) in rev-vdW-DF2, 0.49 (43%) in r²SCAN+rVV10, 0.33 (29%) in optB88-vdW and 0.29 (25%) in RPBE. In rev-vdW-DF2, all of them were too strong. RPBE's error is mostly that of NH₃ and two alkanes, which it binds too weakly or not at all. In rev-vdW-DF2, 7 differences between them of over 0.2 eV (0.61 on average) were 25% off, and 100% had the right sign. So rev-vdW-DF2 missed our pass mark (0.2 eV and 25%, with differences under 50% off and 85% right in sign). Trends between faces are barely tested. No measured case had a halogen, a precursor or a large ligand, or was on Mo or a compound.", "That check is of clean faces. Among spectators only two values were checked, water's binding among O on Ru and CO's barrier to burning among O on Rh (with 0.44 of a layer, against the measured 0.5), and the mean absolute error was 0.18 eV (20% of the mean size) in rev-vdW-DF2, 0.33 (37%) in r²SCAN+rVV10, 0.18 (21%) in optB88-vdW and 0.27 (30%) in RPBE. These are too few for a pass.", "A lower arrangement may exist. A fragment that is no step's reactant has seldom had such a start.", "Of 161 random states and tops on covered faces, a search twice as long from another seed found one lower by over 0.1 eV for 29 (18%), by 1.12 eV at most, and only a higher one for 25. It found one for 1 of the 2 that had none.", "In 14 random cases with no spin in the narrower cells, VASP's r²SCAN+rVV10 gave the saddles' heights over their two ends within 0.008 eV of this program's on average (1.0% of their mean size), and 0.04 eV at worst."], "search": "The learned potential PET-MAD relaxed 56 starts, and then 32 changes to the lowest. Some were set aside, as it bonded to a spectator (5 starts); one of the slab's atoms left its site (4 starts); it broke up (2 starts). Another learned potential relaxed the lowest again. DFT relaxed 1 of the proposed structures.", "reaction": "2 HCl(g) + SiH4(g) → SiHCl2* + 2.5 H2(g)", "its_energy_eV": {"covered": {"rev-vdW-DF2": -1.9, "r²SCAN+rVV10": -1.98, "optB88-vdW": -2.09, "RPBE": -0.83, "range": "1.26 eV, 74% of their mean size (0.19 eV without RPBE)", "signs": "agree"}, "clean": {"rev-vdW-DF2": -2.61, "r²SCAN+rVV10": -2.74, "optB88-vdW": -2.72, "RPBE": -1.91}}, "rise_from_the_clean_face_eV": {"rev-vdW-DF2": 0.71, "r²SCAN+rVV10": 0.76, "optB88-vdW": 0.63, "RPBE": 1.08, "range": "0.45 eV, 57% of their mean size (0.13 eV without RPBE)", "signs": "agree"}, "in_rev-vdW-DF2": {"bonded": "Si to 1 Si; Cl to 1 Si", "bonded_on_the_clean_face": "Si to 1 Si", "bonds_to_the_slab_Å": {"Si2–Si(s)": [2.42], "Cl4–Si(s)": [2.48]}, "own_bonds_Å": {"Cl1–Si2": 2.06, "Si2–H3": 1.48, "Si2–Cl4": 2.21}, "bader_charge_e": -0.22, "bader_charges_e": {"Cl1": -0.71, "Si2": 1.78, "H3": -0.6, "Cl4": -0.69}, "work_function_eV": {"the_layer_alone": 5.82, "with_it": 5.79}, "wavenumbers_cm-1": "52 74 82 116 155 195 281 389 521 679 760 2194", "to_the_nearest_spectators_Å": ["Si2–O(l) 2.92", "Cl4–O(l) 2.98", "Si2–O(l) 3.04"], "structure_Å": "Cl1 0.00 0.00 3.15; Si2 -0.53 -1.66 2.04; H3 -0.41 -2.84 2.93; Cl4 -2.72 -1.40 1.97; Si(s) 0.66 -1.40 -0.06; Si(s) -3.27 -1.56 -0.45; O(l) -1.05 -4.19 0.69; O(l) -3.40 -3.27 -0.26; O(l) 2.05 -0.81 0.67"}, "doubts": ["Some of these results are doubtful; see the notes after them."], "notes_on_the_results": {"doubts": ["SiHCl2*, with the layer, moves an atom of the slab by about 1.46 Å, so it doesn't simply lie on the face as that was cut.", "In rev-vdW-DF2 1 of 5 starts of SiHCl2* on the clean face didn't stay as they were. The lowest of those became SiHCl* + Cl*, 0.03 eV below the given state, which may be short-lived."]}, "run_times": ["a search for a fragment's layers with the learned potential PET-MAD (105 atoms): 2,355 s on 16 vCPUs (AMD EPYC).", "anneals by molecular dynamics, and relaxations with a learned potential, and not DFT (99 atoms): 109 s on one shared H100.", "relaxations with a learned potential, and not DFT, 2 runs (99 to 103 atoms): 1 s each on one shared H100.", "rev-vdW-DF2 relaxation of a slab in our DFT code, 6 runs (99 to 103 atoms): 56 to 125 s each on 16 vCPUs (AMD EPYC).", "rev-vdW-DF2 single point on a slab in our DFT code, with a search for lower electronic states, 3 runs (99 to 103 atoms): 24 to 300 s each on 16 vCPUs (AMD EPYC).", "a search for a fragment's poses with the learned potential PET-MAD (88 atoms): 485 s on 16 vCPUs (AMD EPYC).", "a search for a fragment's poses among spectators with the learned potential PET-MAD (103 atoms): 384 s on 16 vCPUs (AMD EPYC).", "r²SCAN+rVV10 single point on a slab in our DFT code, with a search for lower electronic states, 2 runs (99 to 103 atoms): 122 to 295 s each on 16 vCPUs (AMD EPYC, Intel Xeon).", "optB88-vdW single point on a slab in our DFT code, with a search for lower electronic states, 2 runs (99 to 103 atoms): 39 to 85 s each on 16 vCPUs (AMD EPYC, Intel Xeon).", "RPBE single point on a slab in our DFT code, with a search for lower electronic states, 2 runs (99 to 103 atoms): 28 to 39 s each on 16 vCPUs (AMD EPYC).", "rev-vdW-DF2 force constants of an adsorbate by finite differences in our DFT code (103 atoms): 796 s on 16 vCPUs (Intel Xeon)."]}